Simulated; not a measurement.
{"material": "amorphous SiO₂/largely crystalline HfO₂ with an oxide layer of 50% Sm and 50% V", "family": "dipole layers between amorphous silica and largely crystalline hafnia", "design": {"dopant": "Sm", "codopant": "V", "share": 50}, "added_cations_1e14_per_cm2": {"Sm": 3.63, "V": 3.63}, "method": "Learned potentials made this structure. NEP89 quenched the two films, and PET-MAD relaxed them, and then, with every mass set to 25 u, melted the middle of the stack at 5000 K, held it at 3200 K for 4.5 ps, cooled it to 1400 K in 9 ps and then to 100 K, and relaxed it. r²SCAN in our DFT code at 500 eV (PAW, Γ point, dipole correction) then relaxed it for up to 12 steps, towards 0.12 eV/Å. Atoms tagged 0 stayed where the potentials put them, and those tagged 2 moved as one body. The undoped stacks' and crystalline oxides' values were calculated beforehand in our DFT code, with the same PAW files. A threshold shift is the vacuum step of a blank, which is the same stack with a layer of HfO₂, less this stack's. The learned potential is poor for open 4f shells, so it melted Y in place of Sm, and only the DFT relaxation tells the two apart. There Sm is trivalent, with its 4f electrons held in the core, so their levels are left out of the gap.", "check_against_measurements": "This method missed its check: for six elements, differences between mean shifts were 0.32 V off, where 0.25 was allowed and predicting no change gives 0.44. That supports a large change's direction, and not its size. The other quantities are unchecked. No measured shift was compared for Sm. No measured shift was compared for V.", "limits": "There is no silicon channel, gate metal or fixed charge, and the layer was put at the interface by hand. The potentials have no explicit long-range electrostatics. PET-MAD's energies favour large dipoles more than r²SCAN's do, so it probably exaggerates differences between layers. The slab's free faces can set its gap. The melt's height is fixed by an assumed volume for each oxide, which the added thickness mostly repeats.", "note": "This is one small glass. Its step scatters from glass to glass by 0.6 to 1.2 V, depending on the layer, so only the mean of many is a prediction. A state's shares are as our DFT code divides it among the atoms, and another division would give other shares.", "caution": "Some of these results are doubtful; see the notes after them.", "zero_of_the_shifts": "The blank only adds HfO₂ to HfO₂, which should shift nothing, yet its vacuum step lies 0.26 ± 0.05 V from that of the stack with no layer, for an unknown cause. So the zero of these shifts is unsure by about that much, and those from the blank were mostly more negative than the measured ones. This layer's mean shift is negative from the blank and positive from the stack with no layer, so the calculation doesn't show which way it moves a threshold.", "threshold_shift_of_all_cells_V": {"mean": -0.241, "standard_error": 0.066, "cells": 127, "mean_from_the_stack_with_no_layer": 0.026}, "r2SCAN": {"vacuum_step_hafnia_less_silica_eV": -1.407, "slab_gap_eV": 2.21, "highest_filled_state_shares": {"Si": 0.02, "O": 0.95, "Hf": 0.0, "Sm": 0.02, "V": 0.01}, "lowest_empty_state_shares": {"Si": 0.0, "O": 0.26, "Hf": 0.04, "Sm": 0.0, "V": 0.7}, "threshold_shift_V": 0.003, "largest_force_left_eV_per_angstrom": 0.09, "dopants": {"Sm": {"effective_coordination_number": 5.69, "oxygen_bond_angstrom": 2.346, "share_of_its_oxygens_on_Si": 0.33, "share_of_its_oxygens_on_Hf": 0.38}, "V": {"effective_coordination_number": 3.83, "oxygen_bond_angstrom": 1.716, "share_of_its_oxygens_on_Si": 0.06, "share_of_its_oxygens_on_Hf": 0.5}}, "Si_O_Si_bridges": 45, "oxygens_on_one_Si": 6, "O_O_bonds": 0}, "structure_from_the_learned_potentials": {"cell_angstrom": [10.5, 10.5, 29.0], "elements": "Si O Si O O Si Si O Si O O O O Si O Si O O O O Si O Si O O Si Si Si O O O O Si O O Si O O O Si O O O Si O Si O O O O O O O Si Si O O O O O O O Si Si Si O Si O O Si O O O Hf O O O Hf Hf O Hf O O O O O O O O O O Hf O O O Hf O O O Hf O O O O O Hf O O O Hf O Hf O Hf Hf O Hf O O O O O Hf Hf O Hf Hf O O O Hf O Hf Hf O O Hf O O O Hf O Hf Hf Sm O O O O O O O O Sm O V O Sm V V O O O O O O V Sm", "tags": "000011000110111111111010000111101010110101001101010011001110000000001100122111212212122122211111112122112221221221221211122211112212211221222111111111111111111111111111", "positions_angstrom": [[4.75, 7.036, 8.382], [2.42, 5.132, 5.636], [0.911, 1.338, 5.901], [9.968, 1.146, 5.132], [8.188, 9.355, 10.616], [7.304, 5.629, 9.135], [4.015, 5.354, 6.013], [6.361, 6.863, 8.592], [9.177, 10.267, 5.565], [10.194, 8.361, 9.387], [4.82, 8.493, 13.281], [8.077, 5.046, 7.734], [2.05, 3.937, 12.179], [4.22, 0.538, 10.768], [6.316, 4.7, 10.087], [9.726, 8.801, 10.86], [3.079, 4.339, 9.883], [9.904, 7.498, 11.788], [4.574, 0.748, 9.201], [2.21, 8.594, 9.18], [1.652, 4.635, 9.141], [4.184, 5.686, 7.622], [3.056, 8.229, 10.519], [8.884, 2.545, 7.846], [4.571, 6.675, 5.225], [6.017, 2.934, 5.988], [1.333, 4.062, 6.229], [8.16, 0.482, 10.43], [2.434, 7.326, 11.661], [5.679, 6.069, 12.479], [3.404, 9.706, 11.062], [9.097, 10.41, 7.205], [0.508, 3.607, 11.675], [2.568, 8.235, 5.244], [3.291, 1.83, 11.111], [8.727, 3.839, 6.873], [9.789, 0.337, 14.087], [7.022, 1.139, 9.516], [7.56, 3.459, 5.784], [9.072, 6.129, 11.791], [10.188, 4.301, 6.236], [5.5, 0.378, 11.786], [1.618, 2.688, 5.395], [0.97, 7.788, 8.597], [1.213, 6.18, 8.888], [9.895, 0.732, 12.526], [4.386, 8.223, 7.321], [0.175, 2.109, 12.123], [6.209, 0.022, 7.24], [9.565, 0.826, 9.637], [0.701, 8.116, 7.062], [10.209, 9.089, 5.044], [0.561, 3.828, 10.058], [3.284, 3.422, 11.199], [6.171, 10.5, 5.61], [0.667, 1.459, 7.5], [8.42, 6.034, 10.291], [4.555, 3.973, 11.989], [4.282, 7.37, 9.874], [5.818, 1.536, 5.149], [7.659, 10.104, 5.034], [1.819, 3.884, 7.751], [4.148, 8.184, 5.699], [5.887, 1.155, 8.35], [1.2, 8.951, 5.758], [4.926, 4.071, 5.596], [9.696, 1.158, 8.091], [5.078, 9.391, 5.109], [9.955, 4.755, 12.153], [6.065, 4.664, 11.742], [1.77, 10.483, 5.77], [5.759, 2.565, 7.559], [4.14, 7.89, 19.857], [4.234, 2.644, 23.541], [0.234, 9.648, 21.953], [1.347, 0.831, 20.416], [2.735, 7.936, 16.471], [5.275, 9.641, 19.877], [6.9, 7.894, 22.438], [9.056, 9.914, 18.295], [4.237, 6.143, 23.54], [3.091, 0.895, 23.963], [6.748, 6.238, 18.175], [5.533, 7.893, 23.911], [9.513, 4.165, 19.918], [0.236, 6.146, 21.953], [5.484, 9.647, 21.954], [3.546, 2.571, 18.331], [0.281, 4.394, 23.908], [8.01, 2.644, 22.15], [8.012, 6.144, 22.148], [2.588, 0.919, 18.885], [1.579, 5.761, 14.347], [1.013, 2.651, 18.62], [9.763, 5.104, 15.983], [5.461, 6.066, 19.739], [8.275, 8.122, 16.318], [9.447, 1.375, 19.853], [8.34, 4.394, 23.961], [0.026, 6.236, 19.846], [5.482, 2.645, 21.954], [3.092, 7.895, 23.962], [5.898, 1.769, 18.066], [1.502, 6.236, 18.472], [0.231, 2.643, 21.95], [9.486, 2.643, 23.537], [3.09, 4.395, 23.966], [5.417, 8.169, 16.193], [5.532, 4.393, 23.91], [9.489, 9.643, 23.541], [8.294, 3.002, 17.748], [9.485, 6.143, 23.538], [0.284, 0.895, 23.91], [2.485, 4.347, 18.544], [1.649, 4.394, 22.437], [2.762, 9.645, 22.151], [8.554, 9.8, 15.338], [5.485, 6.144, 21.953], [1.401, 4.42, 20.332], [6.668, 7.89, 20.255], [1.348, 9.729, 18.387], [8.343, 0.896, 23.965], [4.236, 9.645, 23.54], [6.899, 0.894, 22.439], [0.26, 3.381, 14.42], [10.423, 9.784, 19.825], [7.987, 8.006, 18.46], [4.088, 0.895, 20.242], [2.76, 2.645, 22.152], [2.763, 6.143, 22.151], [8.146, 4.907, 17.289], [5.532, 0.896, 23.912], [1.649, 0.894, 22.436], [2.554, 8.014, 18.612], [6.732, 0.936, 20.284], [8.011, 9.645, 22.157], [1.651, 7.894, 22.436], [6.542, 9.594, 18.316], [8.342, 7.892, 23.964], [0.283, 7.896, 23.909], [6.898, 4.394, 22.436], [6.532, 4.326, 20.259], [5.208, 2.649, 19.785], [7.826, 1.157, 18.42], [3.328, 5.975, 12.999], [8.377, 1.045, 11.936], [9.246, 6.279, 18.305], [9.376, 8.025, 20.002], [1.347, 7.966, 20.3], [7.166, 3.794, 12.486], [4.104, 4.495, 19.79], [3.86, 9.902, 18.202], [4.046, 6.196, 17.899], [6.561, 6.931, 14.397], [4.948, 0.345, 14.522], [4.148, 7.044, 16.351], [2.018, 4.192, 16.564], [8.578, 4.139, 14.072], [10.464, 2.814, 20.02], [0.851, 4.633, 15.374], [8.274, 6.202, 13.192], [0.014, 9.967, 11.692], [7.547, 0.6, 16.309], [7.206, 9.309, 13.945], [4.406, 6.095, 14.955], [7.191, 5.061, 15.526], [5.618, 9.917, 13.31], [5.376, 0.026, 16.677]]}, "structure_after_r2SCAN": {"cell_angstrom": [10.5, 10.5, 29.0], "elements": "Si O Si O O Si Si O Si O O O O Si O Si O O O O Si O Si O O Si Si Si O O O O Si O O Si O O O Si O O O Si O Si O O O O O O O Si Si O O O O O O O Si Si Si O Si O O Si O O O Hf O O O Hf Hf O Hf O O O O O O O O O O Hf O O O Hf O O O Hf O O O O O Hf O O O Hf O Hf O Hf Hf O Hf O O O O O Hf Hf O Hf Hf O O O Hf O Hf Hf O O Hf O O O Hf O Hf Hf Sm O O O O O O O O Sm O V O Sm V V O O O O O O V Sm", "tags": "000011000110111111111010000111101010110101001101010011001110000000001100122111212212122122211111112122112221221221221211122211112212211221222111111111111111111111111111", "positions_angstrom": [[4.75, 7.036, 8.382], [2.42, 5.132, 5.636], [0.911, 1.338, 5.901], [9.968, 1.146, 5.132], [8.202, 9.374, 10.648], [7.3, 5.633, 9.13], [4.015, 5.354, 6.013], [6.361, 6.863, 8.592], [9.177, 10.267, 5.565], [10.275, 8.437, 9.456], [4.908, 8.835, 13.042], [8.077, 5.046, 7.734], [1.948, 4.005, 12.19], [4.112, 0.685, 10.645], [6.3, 4.724, 10.096], [9.746, 8.837, 10.92], [2.995, 4.479, 9.919], [9.874, 7.51, 11.809], [4.501, 0.841, 9.094], [2.261, 8.606, 9.034], [1.587, 4.657, 9.124], [4.184, 5.686, 7.622], [3.054, 8.332, 10.416], [8.884, 2.545, 7.846], [4.571, 6.675, 5.225], [6.017, 2.934, 5.988], [1.333, 4.062, 6.229], [8.168, 0.492, 10.415], [2.295, 7.508, 11.532], [5.544, 6.152, 12.412], [3.374, 9.815, 10.945], [9.097, 10.41, 7.205], [0.408, 3.674, 11.668], [2.568, 8.235, 5.244], [3.115, 1.924, 10.98], [8.727, 3.839, 6.873], [9.709, 0.596, 14.138], [7.026, 1.111, 9.489], [7.56, 3.459, 5.784], [9.003, 6.163, 11.789], [10.188, 4.301, 6.236], [5.441, 0.685, 11.593], [1.618, 2.688, 5.395], [0.97, 7.788, 8.597], [1.131, 6.184, 8.861], [9.831, 0.832, 12.55], [4.386, 8.223, 7.321], [0.143, 2.185, 12.173], [6.209, 0.022, 7.24], [9.58, 0.83, 9.641], [0.701, 8.116, 7.062], [10.209, 9.089, 5.044], [0.501, 3.85, 10.045], [3.175, 3.498, 11.192], [6.171, 10.5, 5.61], [0.667, 1.459, 7.5], [8.413, 6.072, 10.262], [4.47, 3.992, 11.965], [4.279, 7.4, 9.873], [5.818, 1.536, 5.149], [7.659, 10.104, 5.034], [1.819, 3.884, 7.751], [4.148, 8.184, 5.699], [5.887, 1.155, 8.35], [1.2, 8.951, 5.758], [4.926, 4.071, 5.596], [9.696, 1.158, 8.091], [5.078, 9.391, 5.109], [9.821, 4.767, 12.141], [5.96, 4.728, 11.737], [1.77, 10.483, 5.77], [5.759, 2.565, 7.559], [3.809, 8.787, 19.638], [3.885, 3.537, 23.289], [-0.115, 10.54, 21.7], [1.018, 1.712, 20.156], [2.452, 8.738, 16.225], [4.981, 10.531, 19.622], [6.551, 8.786, 22.186], [8.843, 10.718, 17.751], [3.888, 7.035, 23.288], [2.742, 1.787, 23.71], [6.469, 7.035, 18.019], [5.184, 8.785, 23.658], [9.126, 4.92, 19.587], [-0.113, 7.039, 21.7], [5.135, 10.539, 21.702], [3.26, 3.451, 18.13], [-0.068, 5.286, 23.655], [7.661, 3.536, 21.897], [7.663, 7.037, 21.895], [2.304, 1.798, 18.657], [1.203, 6.159, 14.051], [0.711, 3.521, 18.39], [9.519, 5.746, 15.899], [5.109, 6.936, 19.518], [7.904, 8.687, 16.17], [9.124, 2.134, 19.566], [7.991, 5.287, 23.708], [-0.224, 7.16, 19.613], [5.132, 3.538, 21.702], [2.743, 8.788, 23.71], [5.632, 2.679, 17.808], [1.242, 7.12, 18.247], [-0.118, 3.536, 21.698], [9.137, 3.536, 23.285], [2.741, 5.287, 23.713], [5.13, 8.929, 16.029], [5.183, 5.286, 23.658], [9.14, 10.536, 23.288], [8.138, 3.698, 17.409], [9.136, 7.036, 23.285], [-0.065, 1.788, 23.657], [2.188, 5.223, 18.362], [1.3, 5.287, 22.184], [2.413, 10.538, 21.898], [8.423, 10.469, 15.536], [5.136, 7.036, 21.701], [1.0, 5.32, 20.085], [6.318, 8.764, 20.011], [1.069, 10.61, 18.127], [7.994, 1.789, 23.713], [3.887, 10.537, 23.287], [6.55, 1.787, 22.187], [0.048, 3.749, 14.604], [10.124, 10.661, 19.527], [7.629, 8.763, 18.256], [3.774, 1.764, 20.012], [2.41, 3.538, 21.9], [2.414, 7.036, 21.898], [7.913, 5.644, 17.219], [5.183, 1.788, 23.66], [1.3, 1.786, 22.183], [2.283, 8.909, 18.341], [6.403, 1.796, 20.028], [7.662, 10.537, 21.904], [1.302, 8.787, 22.184], [6.298, 10.471, 18.069], [7.993, 8.784, 23.712], [-0.066, 8.788, 23.656], [6.549, 5.287, 22.184], [6.221, 5.183, 19.995], [4.911, 3.518, 19.535], [7.516, 1.952, 18.129], [3.192, 6.117, 12.884], [8.345, 1.122, 11.897], [8.981, 7.123, 18.138], [9.033, 8.967, 19.746], [1.014, 8.877, 20.03], [6.998, 3.838, 12.545], [3.766, 5.363, 19.629], [3.577, 10.769, 17.978], [3.784, 7.059, 17.723], [6.479, 7.435, 14.232], [4.562, 0.772, 14.16], [3.872, 7.826, 16.13], [1.874, 5.036, 16.389], [8.258, 4.226, 14.278], [10.121, 3.628, 19.757], [0.574, 5.204, 15.269], [8.12, 6.283, 13.125], [-0.04, 10.02, 11.803], [7.258, 1.468, 16.005], [7.056, 9.984, 13.99], [4.169, 6.762, 14.829], [6.902, 5.591, 15.533], [5.538, 10.347, 13.168], [5.049, 0.893, 16.331]]}, "notes_on_the_results": {"known_limit": "Where our DFT code holds a lanthanide's 4f shell in the core, it uses pslibrary's PAW files with an added f projector. That projector was set by agreement with VASP, so a repeat in VASP isn't wholly independent. "}, "run_times": ["melt and quench of 2 cells with the learned potential PET-MAD, 64 runs (168 atoms): 2,203 to 5,305 s each on 4 vCPUs (AMD EPYC, Intel Xeon).", "r²SCAN relaxation in our DFT code, 128 runs (168 atoms): 153 to 782 s each on 16 vCPUs (AMD EPYC, Intel Xeon).", "HSE06 single point in our DFT code, 4 runs (168 atoms): 536 to 917 s each on 16 vCPUs (AMD EPYC)."]}